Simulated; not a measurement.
{"formula": "KMoO2F3", "space_group": "Imma", "property": "relaxed structure and formation energy", "method": {"name": "r²SCAN", "program": "dft", "known_error": "On oxides and halides in our tests, it missed measured formation enthalpies by 0.07 eV per atom and volumes by 1% on average. Its competing phases and elements may have used any of our builds. Put on one zero, their energies agreed within 0.13 meV per atom in nine of ten, but about one magnetic run in fifty ended in another state."}, "notes": ["A learned potential took the relaxation's first steps, and DFT finished it. No distortion of lower symmetry was looked for, except any that an order of spins or orbitals brings, so the crystal may be unstable against one.", "The hull is built from a list of measured and predicted phases of these elements, in the same method. Most of those were relaxed by a learned potential and then loosely by DFT, which in a few left the potential's cell as it was.", "In our tests the cohesive energies of 22 transition metals missed by 0.4 eV per atom on average, and a compound carries its elements' errors in proportion.", "A label such as F1 counts that element's sites, in the structure's order.", "The formation energy is relative to bcc K, bcc Mo, O₂ molecules and F₂ molecules.", "Our list of phases has no other structure of this formula, so none was compared.", "In a wide-gap oxide of Ti, V, Nb, Ta, Mo or W, the gap in r²SCAN is typically 0 to 15% below the measured edge of absorption, by our tests."], "values": {"formation_energy_eV_per_atom": -2.669, "energy_above_hull_meV_per_atom": 0, "cohesive_energy_eV_per_atom": 4.78, "band_gap_eV": 3.92, "gap_is_direct": false, "least_direct_gap_eV": 3.93, "density_g_per_cm3": 3.33, "volume_Å3_per_atom": 15.95, "magnetic_order": "none", "dimensions_of_bonding": 3, "is_polar": false, "nearest_neighbours_Å": {"Mo–O": 1.69, "Mo–F": 1.92, "K–O": 2.73}, "neighbours": {"K": "2 O at 2.73 Å and 6 F (2 at 2.90 and 4 at 3.04 Å)", "Mo": "2 O at 1.69 Å (102° apart) and 4 F (2 at 1.92 and 2 at 2.14 Å) [MoO₂F₄ octahedron, uneven bonds, angles 79 to 102°]", "O": "1 Mo at 1.69 Å and 1 K at 2.73 Å", "F1": "2 Mo at 2.14 Å (180° apart)", "F2": "1 Mo at 1.92 Å and 3 K (1 at 2.90 and 2 at 3.04 Å)"}, "shortest_distances_of_other_pairs_Å": {"K–K": 3.97}, "lowest_mixture_of_other_formulas": [{"formula": "K2MoO2F4", "space_group": "Ama2", "share_of_atoms": 0.551, "formation_energy_eV_per_atom": -2.785, "structure_is_by_analogy": true}, {"formula": "KMo2O2F9", "space_group": "P2/c", "share_of_atoms": 0.286, "formation_energy_eV_per_atom": -2.761, "structure_is_by_analogy": true}, {"formula": "MoO3", "space_group": "P2_1/c", "share_of_atoms": 0.163, "formation_energy_eV_per_atom": -2.069, "structure_is_from": "the Materials Project"}], "energy_above_that_mixture_meV_per_atom": -7}, "structure": {"cell": {"a": 5.471, "b": 6.308, "c": 12.942}, "sites": [["K", "4e", 0, 0.25, 0.6389], ["Mo", "4e", 0, 0.25, 0.1231], ["O", "8i", 0.2587, 0.25, 0.459], ["F", "4c", 0.25, 0.25, 0.25], ["F", "8h", 0, 0.0438, 0.8396]], "relaxed_in": "r²SCAN", "before_relaxation": {"source": "a calculated one from the Open Quantum Materials Database", "space_group": "Imma", "cell": {"a": 5.314, "b": 6.14, "c": 12.76}, "sites": [["K", "4e", 0, 0.25, 0.6448], ["Mo", "4e", 0, 0.25, 0.1192], ["O", "8i", 0.2487, 0.25, 0.4652], ["F", "4c", 0.25, 0.25, 0.25], ["F", "8h", 0, 0.0535, 0.8418]]}}, "notes_on_the_results": {"notes": ["Through its 2 O and 4 F, Mo shares corners with 2 Mo (Mo–F–Mo 180°). That count leaves out K.", "The MoO₃ in the mixture lies 28 meV per atom below a measured form, which is in space group Pnma (COD 9014987).", "The relaxed crystal is itself among the listed phases, one from OQMD.", "No moments survive from a start with parallel spins.", "The band gap is indirect, from the zone-boundary point k = (0, 0, 1) to a point near k = (0, 0.4, 0). The least direct gap lies at a point near k = (0, 0.4, 0). Here k is in the reciprocal axes of the conventional cell."]}, "run_times": {"relaxation_and_ground_state": ["The learned potential PET-MAD, first guess at the structure, which DFT may not use (14 atoms): 11 s on 4 vCPUs (Intel Xeon).", "r²SCAN single point, 2 runs (14 atoms): 9 s (160 k-points) and 18 s (48 k-points, spin-polarised) on 4 vCPUs.", "r²SCAN relaxation (14 atoms, 48 k-points, 7 steps): 18 s on 4 vCPUs (Intel Xeon).", "r²SCAN single point with band energies, 2 runs (14 atoms, 48 k-points): 8 s (bands at 20 k-points) and 14 s (bands at 62 k-points) on 4 vCPUs (AMD EPYC).", "Together these used 5.2 vCPU-minutes."]}}